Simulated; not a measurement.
{"formula": "Ga3AlO6", "space_group": "R-3", "property": "point defect", "of": {"defect": "F on O's site", "site": ["O", "18f", 0.0109, 0.6955, 0.1246]}, "method": {"name": "r²SCAN supercell at one k-point, searched from several starting structures in PBEsol, corrected for its size, and set against HSE06's band edges, with the energies of the states that are stable or nearly so from a larger supercell of 220 atoms", "program": "VASP 6.6.1, with our DFT code for the band edges and the permittivity, and pydefect 0.10.1 for the correction", "known_error": "Twenty donors' levels were 0.15 eV from measured ones on average, but the seven deeper than 0.1 eV were 0.4 off and the worst 1.4; formation energies were 0.5 eV off for Schottky and Frenkel pairs, nearly all in halides, and a like calculation of neutral oxygen vacancies was 0.8 eV off; those tests had no larger supercell."}, "notes": ["Only the nearest neighbours are listed, so longer bonds may be left out. An element's sites are numbered in the order in which the structure lists them. HSE06 often makes so wide a gap too narrow, by a few tenths of an eV or, in the widest, by over 2 eV, so levels may lie further from one edge or both than is given, and one just inside the true gap may be missed. The edges' error also passes into the formation energies of charged states, and of those with a shallow or localised carrier.", "The remaining notes are on the crystal's structure and ground state.", "The gap in r²SCAN is typically 20 to 30% too narrow, by our tests."], "caution": "Some of these results are doubtful; see the notes after them.", "values": {"host_band_gap_eV": 5.28, "stable_charges": [1, 0], "transition_levels": [{"charges": "+1/0", "above_valence_band_eV": 5.25, "below_conduction_band_eV": 0.02, "kind": "shallow donor"}], "formation_energy_with_fermi_level_at_valence_band_top_eV": {"+1": -2.98, "0": 2.28}, "formation_energy_with_fermi_level_in_mid_gap_eV": -0.34, "growth_for_these_energies": {"favours_the_defect": "most", "chemical_potentials_from_elements_at_0_K_eV": {"F": -4.08, "O": -3.36}, "in_equilibrium_with": ["the phases into which the crystal would decompose, in its place", "solid Al₂O₃ from the Materials Project", "solid Ga₂O₃ from the Materials Project", "solid AlF₃ from the Materials Project", "solid GaO from our own calculations"]}}, "structure": {"cell": {"a": 4.929, "c": 26.675}, "sites": [["Ga", "6c", 0, 0, 0.0737], ["Ga", "6c", 0, 0, 0.1784], ["Ga", "6c", 0, 0, 0.3213], ["Al", "6c", 0, 0, 0.4258], ["O", "18f", 0.001, 0.2994, 0.3759], ["O", "18f", 0.0109, 0.6955, 0.1246]], "relaxed_in": "r²SCAN", "starting_structure": "an ordered model of a disordered alloy, made by putting other elements into a structure from the Materials Project or the Crystallography Open Database and relaxing it with the learned potential PET-OMat"}, "ground_state": {"method": "r²SCAN", "program": "our DFT code", "energy_above_hull_meV_per_atom": 21, "magnetic_order": "none"}, "notes_on_the_results": {"notes": ["Charges from +1 to −1 were calculated, in a supercell of 80 atoms whose images lie 9.9 Å apart. There, at one mean-value k-point, away from Γ, VASP relaxed 30 defect structures with PBEsol, and then, with r²SCAN, the best at each charge that the defect held. A relaxation stops, often at its first step in the second functional, once it is predicted to gain under 4 meV more in the first or 8 meV in the second, and that gain is counted. One that runs out of steps may have up to 50 meV left. The size correction (after Kumagai and Oba) uses a static permittivity of 11.5 to 16.3 by axis. Each of two sites of O had its own search through the charges. The numbers here are for the site O2, on which the defect costs least in r²SCAN, to within 0.05 eV, at a charge of +1.", "Aligned by the mean electrostatic potential, HSE06's valence-band top lies 0.82 eV below r²SCAN's, and its conduction-band bottom 0.25 eV above r²SCAN's, whose gap is 4.21 eV with the supercell's settings. Unless it is said below, a deep level stays put while those edges move, so its depth changes by that edge's shift.", "With r²SCAN, VASP also relaxed the states that are stable or nearly so in a larger supercell, of 220 atoms whose images lie 13.0 Å apart, and corrected them likewise. That changed their energies by +0.02 eV at +1. The results include those changes, while the structures and any other state's energy are the first cell's. Counting from the valence-band top, the first cell alone gave (+1/0) shallow, about 0.024 eV from the conduction-band bottom by a hydrogen-like model.", "The level (+1/0) is shallow: no deeper state of its electron was found by a search that began in PBEsol, and a hydrogen-like model with a calculated band mass of 0.3 free-electron masses binds it by roughly 0.024 eV.", "At a charge of +1, it has 1 Al at 1.92 Å and 3 Ga at 2.06 to 2.33 Å, where O had 1 Al at 1.87 Å and 3 Ga at 1.92 to 2.10 Å.", "These energies put the crystal 21 meV per atom above its competing phases of other formulas, which is within the functional's error, so it is taken as level with them, which narrows the chemical potentials' range or fixes them.", "At a charge of −1 the extra electrons spread widely from each of the search's usual starting structures that settled in PBEsol, whose conduction band lies too low. So four distorted starting structures were relaxed again at a k-point where that band lies 0.80 eV higher. The lowest structure that kept those electrons localised was relaxed in r²SCAN at the usual k-point, and kept them there too.", "The levels on the other site are only for information, and are from r²SCAN's energies in the first supercell, counted from HSE06's valence-band top. On O1 it costs 0.23 eV more in mid-gap, and has (+1/0) shallow, about 0.024 eV from the conduction-band bottom by a hydrogen-like model.", "With the Fermi level at the valence-band top, the formation energy is 8.68 eV at a charge of −1. By these runs that charge is never stable, and in a larger cell the defect may not keep it.", "F₂ and O₂ are taken as no richer than at 1000 K and 1 bar, and all else is at 0 K. With the Fermi level less than 2.98 eV above the valence-band top its energy is below zero, so it would form until it had pushed the Fermi level back."]}, "run_times": {"this_property": ["Our DFT code, r²SCAN single point (20 atoms, 50 k-points): 4 s on 4 vCPUs (AMD EPYC).", "Our DFT code, HSE06 single point with band energies (20 atoms, 32 k-points, bands at 2 k-points): 32 s on 16 vCPUs (AMD EPYC).", "Our DFT code, r²SCAN single point with band energies (20 atoms, 108 k-points, bands at 4 k-points): 10 s on 4 vCPUs (AMD EPYC).", "Our DFT code, r²SCAN DFPT Γ-point phonons, permittivity and Born charges with their ground state (20 atoms, 50 k-points, further k-points of its own for the field's response): 22 s on 16 vCPUs (AMD EPYC).", "pydefect, finite-size charge corrections, 44 runs: 2 to 3 s each on 4 vCPUs, summing to 1.7 min.", "Its runs, timed or not, include those on the perfect crystal, and any on an element, but not those behind its hull of competing phases."]}}